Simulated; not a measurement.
{"formula": "BN", "space_group": "F-43m", "property": "relaxed structure and ground state", "method": {"name": "SCAN", "program": "VASP 6.6.1", "in_general": "The crystal is relaxed with density functional theory in VASP, a plane-wave PAW code, using SCAN, a meta-GGA functional, with spin. DFT starts from a learned potential's guess (PET-MAD or PET-OMat) where that lies near the starting structure, and from the starting structure too where the guess goes far. A few collinear magnetic orders are tried wherever a moment survives, and the relaxation keeps the starting symmetry unless such an order lowers it. All this is at 0 K, for perfectly ordered crystals, without zero-point energy, spin–orbit coupling, a Hubbard U or long-range dispersion forces. VASP gives the energies, forces and stresses, and our own optimiser moves the atoms and the cell, with the stress corrected for the finite cutoff."}, "structure": {"cell": {"a": 3.605}, "sites": [["B", "4a", 0, 0, 0], ["N", "4c", 0.25, 0.25, 0.25]], "relaxed_in": "SCAN", "starting_structure": "a measured one from the Crystallography Open Database", "before_relaxation": {"space_group": "F-43m", "cell": {"a": 3.615}, "sites": [["B", "4a", 0, 0, 0], ["N", "4c", 0.25, 0.25, 0.25]]}}, "values": {"volume_Å3_per_atom": 5.86, "density_g_per_cm3": 3.52, "formation_energy_eV_per_atom": -1.357, "band_gap_eV": 4.97, "least_direct_gap_eV": 9.52, "magnetic_order": "none"}, "measured": ["Measured at an unlisted temperature: a = 3.615 Å (Wyckoff, Crystal Structures, volume 1, 1963; COD 9008834). That crystal was made under high pressure. The relaxed volume is 0.8% smaller."], "notes_on_the_results": {"notes": ["Relaxed BN: space group F-43m, 2 atoms in the primitive cell, 5.86 Å³ per atom, 3.52 g/cm³", "Neighbours: B has 4 N at 1.56 Å. N has 4 B at 1.56 Å.", "Formation energy: −1.357 eV per atom, from α-rhombohedral B (space group R-3m) and N₂ molecules.", "Magnetism: no moments survive from a start with parallel spins.", "Band gap (SCAN): 4.97 eV, indirect, from Γ to X. The least direct gap is 9.52 eV, at Γ."]}, "run_times": {"this_calculation": ["VASP, SCAN single point, 2 runs (2 atoms): 19 s (12×12×12 k-mesh) and 20 s (7×7×7 k-mesh, spin-polarised, light settings) on 4 vCPUs (AMD EPYC).", "The learned potential PET-OMat, finite-difference Hessian to precondition DFT's relaxation (2 atoms): 6 s on 4 vCPUs (AMD EPYC).", "VASP, SCAN relaxation (2 atoms, 7×7×7 k-mesh, 3 steps): 26 s on 4 vCPUs (AMD EPYC).", "VASP, SCAN single point with band energies (2 atoms, 9×9×9 k-mesh, bands at 150 k-points): 52 s on 4 vCPUs (AMD EPYC).", "Together these used 8.2 vCPU-minutes."]}}